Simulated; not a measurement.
{"material": "amorphous Si₅₁H₄₉ at 1.760 g/cm³", "nominal_atomic_percent": {"H": 49.0, "Si": 51.0}, "how_its_cells_were_made": "Learned potentials (NEPs) cooled 6 melts of about 151 atoms (starting temperature 2200 to 2300 K) at 4.8 to 330 K/ps, at the stated density. Of several coolings of each, the amorphous one of lowest energy was annealed by the learned potential PET-MAD. The amorphous ones were 6 from NEP89. VASP, in r²SCAN+rVV10 without spin, then relaxed each glass's atoms at 0 K. Springs hindered gas molecules from forming while it was hot. The density is an input. So fast a quench leaves far more dangling bonds than a real film has, and the composition may really crystallise or unmix.", "cells": 6, "density": {"method": "It's an input.", "g_per_cm3": 1.76}, "pressure": {"method": "The static pressure at that density, in r²SCAN+rVV10 by our DFT code.", "known_error": "It was within 1.5 GPa of VASP's in 19 films. It depends on the quench, and isn't a prediction of a deposited film's stress.", "gpa": 2.4}, "thermal_conductivity": {"method": "Calculated by the harmonic theory of Allen and Feldman, in r²SCAN+rVV10 without spin, by our plane-wave PAW DFT code. That relaxed each cell's atoms again at its volume, to 0.003 eV/Å, and found its force constants by perturbation theory, at 500 eV and the k-point (¼, ¼, ¼). They were interpolated to 4×4×4 wavevectors, with the long-ranged forces of the Born charges. Those forces are left out in cell 6, and the levels there are smeared by 0.05 eV. A mode's diffusivity sums its couplings to the others by the heat flux, and we gave that sum's delta function a Gaussian's standard deviation of 1.1 meV, which is four spacings of the lower half of the modes. The modes have Bose–Einstein statistics, and the structure is frozen at every temperature. Anharmonicity, the long free paths of sound waves, any electrons' heat and a film's interfaces are left out.", "known_error": "It failed its check, and can read far too low. For 17 films of silicon nitride, silicon and carbon at room temperature, it gave a median 0.7 of the measured value, and 0.4 to 1.0 for eight in ten. It told them apart no better than one constant does. Hydrogenated silicon came out at a third of the measured value, and a bulk diamond-like carbon at under a tenth. Three carbon films read 0.8 to 1.5 at room temperature, and 0.4 to 0.9 at 100 K.", "numerical_tests": "In tests on ten networks' cells, more k-points moved the value at 300 K by 1% or less, and the Born charges' forces by up to 3%. Twice the atoms raised silicon's by 11%. VASP's force constants, with our own sum, agreed within about 1% in one cell.", "at_300_k_w_per_m_k": 0.445, "its_standard_error_over_the_cells": 0.009, "by_cell_at_300_k_w_per_m_k": {"1": 0.473, "2": 0.445, "3": 0.428, "4": 0.426, "5": 0.471, "6": 0.426}, "thermal_diffusivity_at_300_k_mm2_per_s": 0.259, "by_temperature_w_per_m_k": {"100 K": 0.278, "150 K": 0.345, "200 K": 0.39, "250 K": 0.422, "300 K": 0.445, "400 K": 0.473, "500 K": 0.489, "600 K": 0.498}, "notes_on_the_results": {"cautions": ["Cell 6: Its response to a field was very uneven, or off by over 10% by the program's estimate, so it was run again without the field."]}}, "minimum_thermal_conductivity": {"method": "Cahill and Pohl's formula, for comparison, with the speeds of sound from Voigt's averages of VASP's r²SCAN+rVV10 elastic constants. For those a learned potential proposed how the ions follow a strain.", "known_error": "For 17 films, the value at 300 K was a median 0.75 of the measured one, and 0.55 to 1.5 for eight in ten. It told them apart no better than one constant does.", "longitudinal_and_transverse_speeds_km_per_s": [5.67, 3.23], "at_300_k_w_per_m_k": 1.0, "at_high_temperature_w_per_m_k": 1.2}, "thermodynamics": {"method": "Our harmonic sums over the same r²SCAN+rVV10 modes of our DFT code, at constant volume.", "known_error": "They weren't checked against measurements. They leave out anharmonicity, expansion, the glass transition and the configurational entropy.", "heat_capacity_j_per_g_k": {"100 K": 0.364, "150 K": 0.554, "200 K": 0.726, "250 K": 0.865, "300 K": 0.975, "400 K": 1.13, "500 K": 1.23, "600 K": 1.3}, "vibrational_entropy_at_300_k_j_per_k_and_mole_of_atoms": 14.2, "zero_point_energy_mev_per_atom": 134.0}, "vibrations": {"method": "Our sums over the same harmonic r²SCAN+rVV10 modes and Allen–Feldman diffusivities of our DFT code, with the cells pooled. A participation ratio is 1 where all atoms share a mode's energy equally.", "known_error": "They weren't checked against measurements. In four cells of various glasses, VASP's wavenumbers agreed within about 5 cm⁻¹ (root mean square). So small a cell describes the lowest band poorly, and overstates a localised mode's participation ratio.", "columns": ["per cent of the modes", "their mean diffusivity in mm²/s", "per cent of the conductivity at 300 K", "their mean participation ratio at Γ", "per cent of the infrared intensity at Γ, by the Born charges of cells 1, 2, 3, 4 and 5"], "by_wavenumber_per_cm": {"0 to 100": [6.1, 0.723, 28.9, 0.27, 0.2], "100 to 200": [15.8, 0.403, 40.8, 0.3, 1.0], "200 to 300": [6.3, 0.169, 6.4, 0.2, 0.7], "300 to 400": [7.7, 0.171, 7.0, 0.25, 1.2], "400 to 500": [14.6, 0.123, 8.3, 0.26, 2.6], "500 to 600": [10.2, 0.079, 3.1, 0.15, 12.0], "600 to 700": [11.1, 0.126, 4.4, 0.12, 27.2], "700 to 800": [5.2, 0.062, 0.9, 0.08, 7.0], "800 to 900": [3.4, 0.019, 0.1, 0.04, 10.5], "900 to 1000": [3.1, 0.016, 0.1, 0.04, 3.9], "1500 to 1600": [0.1, 0.018, 0.0, 0.01, 0.8], "1800 to 1900": [0.1, 0.012, 0.0, 0.01, 2.9], "2000 to 2100": [0.5, 0.003, 0.0, 0.01, 1.6], "2100 to 2200": [8.8, 0.007, 0.0, 0.02, 18.0], "2200 to 2300": [6.7, 0.008, 0.0, 0.02, 8.0]}}, "dielectric_response": {"method": "Perturbation theory in r²SCAN+rVV10 by our DFT code, on a shifted 2×2×2 mesh, with the ions' part from the harmonic modes at Γ. One soft mode can dominate that part in a cell, so these are medians over cells 1, 2, 3, 4 and 5.", "known_error": "These weren't checked against measurements, and defect levels in a quenched cell's gap can inflate them. In 16 cells the electronic constant was a median 7% above that of a method in VASP, and the static one 11%.", "electronic_dielectric_constant": 7.43, "static_dielectric_constant": 9.12, "mean_born_charges_e": {"H": -0.51, "Si": 0.49}}, "run_times": ["r²SCAN+rVV10 relaxation, perturbation theory with a field and Allen–Feldman sums in our DFT code, 6 runs (151 atoms): 2,110 to 3,874 s each on 16 vCPUs (AMD EPYC, Intel Xeon).", "r²SCAN+rVV10 relaxation, perturbation theory and Allen–Feldman sums in our DFT code (151 atoms): 2,502 s on 16 vCPUs (AMD EPYC)."]}